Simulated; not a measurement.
{"property": "adsorption energy", "adsorbate": "SOCl2", "adsorbate_name": "thionyl chloride", "adsorbate_formula": "Cl2OS", "surface": "bare NiAl(110)", "series": ["Adsorption of chlorinating gases on bare NiAl(110), changing the gas", "Adsorption of compounds of S on bare NiAl(110), changing the ligands", "Adsorption of SOCl2 on bare silicides and aluminides, changing the compound"], "definition": "The energy of the slab with one adsorbate, less those of the relaxed clean slab and the free adsorbate, so that a negative one means binding. It has no zero-point, thermal or spin–orbit term.", "method": "Plane-wave PAW DFT, with a dipole correction and Gaussian smearing of 0.2 eV, extrapolated to none. r²SCAN+rVV10 relaxed the slabs at a cutoff of 570 eV with a shifted 2×2 mesh, and their energies are single points with a Γ-centred 3×3 mesh. rev-vdW-DF2 and vdW-DF2 each relaxed the lowest structure and its references again, with no search of its own (so a looser form may be lower in it) and with the slab scaled to its own lattice, at 510 eV (570 for vdW-DF2). The free adsorbate is in a box, at Γ with 0.01 eV of smearing. The DFT code's cutoffs are the middle of a smooth edge, and its single points have its search for lower electronic states. The slab's runs have no spin.", "slab": "The slab was cut from the bulk crystal, with 4 atomic layers. The lowest 2 are held at the bulk's places. Its cell has 32 Ni and 32 Al, and one adsorbate on one side, which is 1.08 per nm².", "search": "The learned potential PET-MAD with D3 and another learned potential proposed poses from 208 starts and 48 further moves. DFT took a few steps in 19 trials, and went on to relax 11. The search was for the whole molecule, and didn't look for its reactions, whose products may lie much lower. Starts were put in contact, so a barrier may lie between the gas and a structure here.", "known_errors": "Against 16 measured energies of NH₃ and small organic molecules on Cu, Ag, Au and Pt, r²SCAN+rVV10 failed our check. It missed them by 0.22 eV on average (31% of their mean), always binding too strongly, and changes between like cases by 0.22 eV (42%). The other methods' errors in the energies were 11% in rev-vdW-DF2, 34% in vdW-DF2 and 55% in RPBE (4 cases). None of those adsorbates had Cl. Against the RPA on its own structures, on Cu, Ru, Mo and TiN, r²SCAN+rVV10 bound molecules more strongly by 0.42 eV on average (44%, in 38 cases), and atoms and radicals by 0.45 eV (12%, in 17). rev-vdW-DF2 did so by 21% and 13%. In 70 random cases, two searches that were at least as thorough as this one differed by over 0.05 eV in five (by up to 1.2 eV, or about 50%), and in a sixth only one of them found a minimum with the molecule whole. So a lower structure is missed in a few per cent or more. In 25 cases, 1.3 to 2 times the area moved the energy by 0.02 eV on average (1%), and 0.19 at most. On ten metallic faces two more held layers moved CO's and O's energies by 0.06 eV on average (2%), and by 0.13 at most.", "adsorption_energy_eV": {"r²SCAN+rVV10": -0.38, "rev-vdW-DF2": -0.36, "vdW-DF2": null}, "why_null": {"vdW-DF2": "It didn't keep this form in that functional. It is split into OS (bonded to the surface's Al and Ni) and 2 × Cl (bonded to the surface's Al). Within the adsorbate 2 S–Cl bonds opened."}, "agreement": "The 2 functionals agree on the sign. They span 0.02 eV, or 5% of r²SCAN+rVV10's value.", "lower_product_from_another_start": {"about": "So in r²SCAN+rVV10 the whole adsorbate is at best metastable. The barrier to this wasn't calculated and may be high, and other products may lie lower.", "binding": "It is split into OS (bonded to the surface's Al and Ni) and 2 × Cl (bonded to the surface's Al and Ni). Within the adsorbate 2 S–Cl bonds opened.", "energy_from_the_same_zero_eV": {"r²SCAN+rVV10": -5.06, "rev-vdW-DF2": -4.63, "vdW-DF2": -4.32}}, "in_r²SCAN+rVV10": {"geometry": {"about": "A bond here is a distance within 0.4 Å of the sum of two covalent radii, or 0.3 Å with H, and a partial one within about 0.7 Å.", "binding": "Its S is near enough to the surface's Al for a long or partial bond.", "bonds_to_the_surface": {"adsorbate S (which had bonds to 2 Cl and 1 O) to surface Al": {"ang": [2.92], "bond_index_ICOBI": [0.17]}}, "height_of_its_lowest_S_over_the_outermost_Al_and_Ni_ang": 2.99, "its_most_changed_bonds_free_and_adsorbed_ang": {"S–Cl": [[2.093, 2.102], [2.094, 2.101]], "S–O": [[1.437, 1.438]]}, "angles_free_and_adsorbed_deg": {"at its bonded S": [[98.1, 107.7, 107.8], [98.8, 108.0, 108.2]]}, "largest_move_in_the_slab_but_for_H_ang": {"Al": 0.02}, "shortest_distance_to_its_periodic_images_ang": 7.23}, "parts_of_the_energy_eV": {"straining_the_slab": 0.0, "straining_the_adsorbate": 0.0, "joining_the_two_in_those_shapes": -0.38}, "rVV10's_term_within_the_whole_eV": -0.26, "bader_charges_e": {"net_on_the_adsorbate's_atoms": -0.15, "at_its_closest_bonds_before_and_after": {"adsorbate S (which had bonds to 2 Cl and 1 O)": [1.76, 1.63], "surface Al": [1.51, 1.59]}}, "dipole_of_the_free_adsorbate_debye": 1.26, "work_function_clean_and_covered_eV": [4.87, 5.17], "vibrations": {"about": "Harmonic and unscaled. The slab is fixed. Modes against the surface are rough, and those under 100 cm⁻¹ aren't listed.", "free_per_cm": [1265, 490, 441, 338, 281, 184], "adsorbed_per_cm": [1253, 456, 425, 322, 271, 174], "change_of_zero_point_energy_on_adsorption_eV": 0.01}, "other_relaxed_structures": [{"binding": "No atom of it is within bonding distance of the surface, and it has no ordinary hydrogen bond.", "energy_from_the_same_zero_eV": -0.38}], "structure": {"about": "In Å, from the slab's nearest atom, with z along the outward normal.", "cell_ang": [[11.43, 0.0, 0.0], [-5.715, 8.082, 0.0], [0.0, 0.0, 27.0]], "adsorbate": ["S 0.20 0.03 2.91", "O 1.53 -0.04 3.45", "Cl -0.76 1.68 3.78", "Cl -0.94 -1.51 3.79"], "nearest_atoms_of_the_slab": ["Al 0.00 0.00 0.00", "Al 2.86 0.00 0.02", "Ni 1.43 2.02 -0.18", "Ni 1.43 -2.02 -0.18", "Ni -1.43 2.02 -0.18", "Ni -1.43 -2.02 -0.18", "Al -2.86 0.00 0.02", "Al 0.00 4.04 0.02", "Al 0.00 -4.04 0.02", "Al -2.86 4.04 0.02"]}}, "as_the_other_functionals_relaxed_it": {"rev-vdW-DF2": {"lattice_longer_by_percent": 0.8, "binding": "No atom of it is within bonding distance of the surface, and it has no ordinary hydrogen bond.", "distance_from_its_S_to_Al_ang": 2.97}}, "orbital_levels_from_the_vacuum_eV": {"about": "An empty level within 1.2 eV of the vacuum is left out.", "r²SCAN+rVV10": {"free_adsorbate": {"highest_filled": -7.91, "lowest_empty": -3.48}}}, "runs_below": "They are those on the slab with its adsorbate, and any that ran out of memory. The references' had like inputs, and are left out with their warnings. The first steps were stopped after six on purpose, which the DFT code can call a failure.", "run_times": ["relaxations with a learned potential, and not DFT (68 atoms): 21 s on one shared H100.", "search for poses with the learned potential PET-MAD-S 1.6.0 and D3 (68 atoms): 618 s on 16 vCPUs (AMD EPYC).", "r²SCAN+rVV10 first steps from several poses in the DFT code, 6 runs (68 atoms): 187 to 1,120 s each on 8 vCPUs (AMD EPYC, Intel Xeon).", "r²SCAN+rVV10 relaxation, 9 runs (68 atoms): 77 to 469 s each on 8 vCPUs (AMD EPYC, Intel Xeon).", "r²SCAN+rVV10 forces at displaced structures, for vibrations, in the DFT code (68 atoms): 2,492 s on 8 vCPUs (Intel Xeon).", "r²SCAN+rVV10 single point, 5 runs (68 atoms): 238 to 1,221 s each on 8 vCPUs (AMD EPYC, Intel Xeon).", "rev-vdW-DF2 relaxation, 2 runs (68 atoms): 78 to 115 s each on 8 vCPUs (AMD EPYC).", "rev-vdW-DF2 single point, 2 runs (68 atoms): 83 to 178 s each on 8 vCPUs (Intel Xeon).", "vdW-DF2 relaxation, 2 runs (68 atoms): 635 to 755 s each on 8 vCPUs (Intel Xeon).", "vdW-DF2 single point, 2 runs (68 atoms): 71 to 241 s each on 8 vCPUs (Intel Xeon)."]}